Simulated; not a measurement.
{"formula": "Cu3SbS4", "space_group": "Pmn2_1", "property": "phonon spectrum", "method": {"name": "harmonic phonons by finite displacements in r²SCAN", "program": "The DFT code for the forces and phonopy 4.13 for the interpolation, with our own scripts for the force constants and sums", "known_error": "In our tests on crystals that r²SCAN makes metals without moments, the entropy at 298 K was typically 2% from the measured one and at worst 13% too low (13 crystals), the highest optical frequency at Γ, without any longitudinal shift, typically 4% and at worst 14% (14), and the zone's boundary wasn't tested."}, "notes": ["The force constants are from frozen waves at 8 distinct wavevectors, on a superlattice that is at least 12 Å across.", "The electrons are smeared by 0.15 eV, which weakens any anomaly that comes from the Fermi surface.", "The sums over the modes are given whether or not the crystal survives to each temperature, and leave out anharmonicity, thermal expansion and the electrons' part.", "The k-points can move a metal's low modes far: in our tests a denser mesh raised one by half in one metal, and made a large imaginary one real in another.", "An instability that the Fermi surface causes between the calculated wavevectors could be missed, as could a weak one to a uniform strain.", "The Debye temperature is that of a Debye spectrum with the same mean frequency, and can lie far from the usual one, which rests on the sound waves.", "The dispersion's lines are in the reciprocal axes of the conventional cell, and run from Γ up to the wave that doubles the primitive cell. A point with * is interpolated, which is least sure for the lowest branches, and can make a real mode imaginary.", "Wavevectors q are in the reciprocal axes of the conventional cell.", "The values leave out spin–orbit coupling.", "The remaining notes are on the crystal's structure and ground state.", "A real form can lie above another if it is made at high pressure or temperature. DFT can also misrank two forms, as r²SCAN puts rutile above anatase, and hcp Co above bcc.", "r²SCAN puts Cu's and Ag's filled d levels too high, so such a compound's gap is typically 0.6 to 1.1 eV too narrow, and can close."], "caution": "Some of these results are doubtful; see the notes after them.", "values": {"has_imaginary_modes": false, "highest_frequency_cm-1": 337, "optical_frequencies_at_gamma_cm-1": [53, 58, 59, 72, 76, 76, 79, 82, 83, 87, 87, 94, 96, 102, 129, 130, 135, 140, 140, 144, 150, 228, 232, 235, 237, 238, 250, 251, 258, 262, 262, 265, 276, 278, 281, 284, 285, 286, 308, 309, 313, 322, 322, 329, 330], "frequencies_at_zone_boundary_cm-1": {"q = (0, 1/2, 0)": [45, 47, 51, 57, 58, 59, 68, 74, 76, 78, 82, 85, 89, 91, 94, 98, 104, 106, 133, 135, 137, 139, 149, 149, 230, 235, 238, 240, 245, 247, 252, 255, 259, 259, 260, 275, 276, 276, 286, 290, 292, 298, 309, 312, 319, 327, 332, 336], "q = (1/2, 0, 0)": [47, 47, 51, 51, 73, 73, 82, 82, 83, 83, 88, 88, 92, 92, 94, 94, 97, 97, 136, 136, 140, 140, 147, 147, 237, 237, 240, 240, 245, 245, 260, 260, 265, 265, 272, 272, 276, 276, 277, 277, 297, 297, 316, 316, 324, 324, 334, 334], "q = (0, 0, 1/2)": [47, 47, 49, 49, 67, 67, 73, 73, 75, 75, 80, 80, 84, 84, 92, 92, 118, 118, 140, 140, 140, 140, 147, 147, 228, 228, 233, 233, 250, 250, 252, 252, 262, 262, 269, 269, 278, 278, 284, 284, 301, 301, 314, 314, 324, 324, 328, 328], "q = (0, 1/2, 1/2)": [58, 58, 68, 68, 69, 69, 73, 73, 76, 76, 78, 78, 81, 81, 84, 84, 128, 128, 133, 133, 140, 140, 146, 146, 232, 232, 239, 239, 249, 249, 255, 255, 261, 261, 264, 264, 268, 268, 294, 294, 299, 299, 311, 311, 324, 324, 335, 335], "q = (1/2, 1/2, 0)": [61, 61, 64, 64, 67, 67, 69, 69, 78, 78, 84, 84, 95, 95, 99, 99, 119, 119, 119, 119, 140, 140, 149, 149, 236, 236, 247, 247, 252, 252, 254, 254, 264, 264, 267, 267, 272, 272, 282, 282, 288, 288, 318, 318, 327, 327, 336, 336], "q = (1/2, 0, 1/2)": [65, 65, 67, 67, 70, 70, 74, 74, 76, 76, 82, 82, 91, 91, 91, 91, 125, 125, 129, 129, 142, 142, 148, 148, 234, 234, 245, 245, 250, 250, 257, 257, 261, 261, 267, 267, 273, 273, 284, 284, 295, 295, 319, 319, 324, 324, 334, 334], "q = (1/2, 1/2, 1/2)": [68, 68, 69, 69, 76, 76, 76, 76, 79, 79, 81, 81, 83, 83, 87, 87, 132, 132, 135, 135, 139, 139, 144, 144, 238, 238, 250, 250, 253, 253, 255, 255, 265, 265, 268, 268, 268, 268, 273, 273, 286, 286, 323, 323, 330, 330, 334, 334]}, "dispersion_cm-1": {"(ζ, 0, 0)": {"ζ = 0": [0, 0, 0, 53, 58, 59, 72, 76, 76, 79, 83, 83, 87, 87, 94, 96, 102, 129, 130, 135, 140, 140, 144, 150, 228, 232, 235, 237, 238, 250, 251, 258, 262, 262, 265, 276, 278, 281, 284, 285, 286, 308, 309, 313, 322, 322, 329, 330], "ζ = 1/4*": [25, 26, 52, 63, 65, 68, 70, 70, 79, 79, 83, 84, 88, 91, 94, 96, 100, 116, 134, 138, 139, 141, 145, 149, 232, 236, 238, 239, 241, 244, 257, 258, 260, 266, 267, 274, 278, 278, 281, 283, 291, 304, 312, 314, 323, 323, 329, 333], "ζ = 1/2": [47, 47, 51, 51, 73, 73, 82, 82, 83, 83, 88, 88, 92, 92, 94, 94, 97, 97, 136, 136, 140, 140, 147, 147, 237, 237, 240, 240, 245, 245, 260, 260, 265, 265, 272, 272, 276, 276, 277, 277, 297, 297, 316, 316, 324, 324, 334, 334]}, "(0, ζ, 0)": {"ζ = 0": [0, 0, 0, 53, 58, 59, 72, 76, 76, 79, 83, 83, 87, 87, 94, 96, 102, 129, 130, 135, 140, 140, 144, 150, 228, 232, 235, 237, 238, 250, 251, 258, 262, 262, 265, 276, 278, 281, 284, 285, 286, 308, 309, 313, 322, 322, 329, 330], "ζ = 1/4*": [28, 28, 54, 61, 61, 67, 71, 73, 74, 76, 78, 81, 82, 86, 94, 94, 101, 126, 131, 133, 138, 140, 147, 150, 229, 230, 233, 237, 242, 249, 255, 257, 260, 264, 267, 276, 277, 277, 282, 285, 290, 304, 309, 313, 319, 327, 329, 334], "ζ = 1/2": [45, 47, 51, 57, 58, 59, 68, 74, 76, 78, 82, 85, 89, 91, 94, 98, 104, 106, 133, 135, 137, 139, 149, 149, 230, 235, 238, 240, 245, 247, 252, 255, 259, 259, 260, 275, 276, 276, 286, 290, 292, 298, 309, 312, 319, 327, 332, 336]}, "(0, 0, ζ)": {"ζ = 0": [0, 0, 0, 53, 58, 59, 72, 76, 76, 79, 83, 83, 87, 87, 94, 96, 102, 129, 130, 135, 140, 140, 144, 150, 228, 232, 235, 237, 238, 250, 251, 258, 262, 262, 265, 276, 278, 281, 284, 285, 286, 308, 309, 313, 322, 322, 329, 330], "ζ = 1/4*": [28, 29, 53, 57, 61, 71, 72, 73, 75, 76, 80, 82, 83, 87, 91, 93, 93, 134, 134, 136, 141, 141, 143, 150, 228, 230, 233, 234, 237, 251, 254, 256, 265, 265, 267, 273, 280, 283, 283, 286, 293, 296, 311, 314, 323, 325, 326, 332], "ζ = 1/2": [47, 47, 49, 49, 67, 67, 73, 73, 75, 75, 80, 80, 84, 84, 92, 92, 118, 118, 140, 140, 140, 140, 147, 147, 228, 228, 233, 233, 250, 250, 252, 252, 262, 262, 269, 269, 278, 278, 284, 284, 301, 301, 314, 314, 324, 324, 328, 328]}}, "density_of_states": {"bin_width_cm-1": 20, "percent_of_modes": [0, 1, 4, 16, 13, 2, 8, 6, 0, 0, 0, 7, 11, 12, 8, 4, 9]}, "mean_frequency_cm-1": 186, "mean_frequency_by_element_cm-1": {"Cu": 117, "Sb": 140, "S": 249}, "debye_temperature_of_the_mean_frequency_K": 357, "widest_gap_cm-1": 78, "branch_groups": [{"branches": 24, "range_cm-1": [0, 150], "kinetic_energy_percent": {"Cu": 66, "Sb": 20, "S": 14}}, {"branches": 24, "range_cm-1": [228, 337], "kinetic_energy_percent": {"S": 86}}], "zero_point_energy_meV_per_atom": 34.6, "vibrational_free_energy_meV_per_atom": {"50 K": 34, "100 K": 30, "200 K": 11, "298 K": -18, "600 K": -150, "1000 K": -384}, "vibrational_entropy_J_per_K_mol_atoms": {"50 K": 4.1, "100 K": 11.6, "200 K": 24.1, "298 K": 32.9, "600 K": 49.6, "1000 K": 62.2}, "isochoric_heat_capacity_J_per_K_mol_atoms": {"50 K": 7.5, "100 K": 14.5, "200 K": 21.0, "298 K": 23.0, "600 K": 24.4, "1000 K": 24.8}, "isochoric_specific_heat_at_298_K_J_per_g_K": 0.417, "mean_on_site_force_constant_N_per_m": {"Cu": 64, "Sb": 206, "S": 128}, "rms_displacement_along_one_axis_at_298_K_Å": {"Cu": 0.124, "Sb": 0.091, "S": 0.1}, "rms_displacement_along_one_axis_at_0_K_Å": {"Cu": 0.053, "Sb": 0.038, "S": 0.052}, "rms_displacement_by_axis_at_298_K_Å": {"Cu": {"a": 0.127, "b": 0.125, "c": 0.12}, "Sb": {"a": 0.094, "b": 0.093, "c": 0.086}, "S": {"a": 0.102, "b": 0.101, "c": 0.096}}}, "measured": ["Measured on Cu3SbS4 (I-42m): highest zone-centre phonon 344 cm⁻¹ (film, Raman).", "Measured on Cu3SbS4 (I-42m): standard entropy 298 J/(mol K) (298 K, EMF).", "Measured on Cu3SbS4 (I-42m): standard entropy 298 J/(mol K), or 37.2 J/(K·mol of atoms) (298 K, EMF)."], "structure": {"cell": {"a": 7.551, "b": 6.544, "c": 6.266}, "sites": [["Cu", "2a", 0, 0.1664, 0], ["Cu", "4b", 0.2514, 0.3316, 0.499], ["Sb", "2a", 0, 0.8333, 0.5026], ["S", "2a", 0, 0.1802, 0.6356], ["S", "2a", 0, 0.8324, 0.1145], ["S", "4b", 0.2388, 0.3428, 0.1352]], "relaxed_in": "r²SCAN", "starting_structure": "a calculated one from the Materials Project"}, "ground_state": {"method": "r²SCAN", "program": "dft", "energy_above_hull_meV_per_atom": 21, "magnetic_order": "none"}, "notes_on_the_results": {"notes": ["The zone's boundary is listed only where a wave doubles the cell. The softest mode there has 55% of its kinetic energy on Cu, 26% on S and 19% on Sb, and moves the atoms mostly along a. Cu moves furthest.", "It's calculated as a metal, without LO–TO splitting, so if the real crystal has a gap, the top of each band of modes may be too low.", "The remaining notes are on the crystal's structure and ground state.", "Another structure of this formula, a measured one (COD 9011133) in space group I-42m, lies 7 meV per atom below the crystal."]}, "run_times": {"this_property": ["r²SCAN single point (16 atoms, 128 k-points): 50 s on 4 vCPUs (AMD EPYC).", "r²SCAN single point, 118 runs: from 15 s (16 atoms, 128 k-points) to 66 s (32 atoms, 64 k-points) on 16 vCPUs, summing to 76 min.", "phonopy, phonon spectrum and thermal properties from given force constants (16 atoms): 2 s on 4 vCPUs (Intel Xeon).", "phonopy, phonon density of states from given force constants (16 atoms): 1 s on 4 vCPUs (Intel Xeon).", "phonopy, phonon dispersion from given force constants (16 atoms): 1 s on 4 vCPUs (Intel Xeon).", "Together these used 20 vCPU-hours."]}}